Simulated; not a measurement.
{"formula": "V6Zn7", "space_group": "R-3m", "property": "electric field gradients and quadrupole couplings", "method": {"name": "r²SCAN", "program": "dft", "known_error": "In our tests on 74 crystals, none a known magnet or with a U, 83 quadrupole couplings lay typically 10% from the measured ones, but small ones can be far off, and in four salts with nearly degenerate d orbitals Fe's Mössbauer splittings were mostly 1.6 to 3 times too large."}, "notes": ["The gradients are for atoms at rest. Vzz is the tensor's principal value of largest size. A coupling is the size of eQVzz/h, for the isotope's tabulated quadrupole moment Q (Stone, IAEA, INDC(NDS)-0833, 2021). A site's number counts its element's sites in the structure's order.", "The gradients are those of the magnetic state, whose order, uneven filling of the orbitals or slight distortion can give a site a gradient or an asymmetry that the structure's symmetry forbids. Where it makes a site's atoms differ, the largest is given. An NQR line leaves out the hyperfine field of that order, which would split it.", "The remaining notes are on the crystal's structure and ground state.", "r²SCAN can give a metal moments that are too large, or that the real one lacks, and can choose the wrong order.", "r²SCAN's large moments on V made several metals' volumes over 5% too large in our tests."], "caution": "Some of these results are doubtful; see the notes after them.", "values": {"sites": {"V1": {"Vzz_1e21_V_per_m2": 0.62, "asymmetry": 0.0, "Vzz_axis": "along c", "isotope": "51V", "quadrupole_coupling_size_MHz": 0.776, "highest_NQR_line_MHz": 0.166}, "V2": {"Vzz_1e21_V_per_m2": 1.86, "asymmetry": 0.0, "Vzz_axis": "along c (towards a neighbouring V)", "isotope": "51V", "quadrupole_coupling_size_MHz": 2.34, "highest_NQR_line_MHz": 0.501}, "V3": {"Vzz_1e21_V_per_m2": 8.26, "asymmetry": 0.0, "Vzz_axis": "along c (towards a neighbouring V)", "isotope": "51V", "quadrupole_coupling_size_MHz": 10.4, "highest_NQR_line_MHz": 2.23}, "Zn1": {"Vzz_1e21_V_per_m2": 2.5, "asymmetry": 0.0, "isotope": "67Zn", "quadrupole_coupling_size_MHz": 7.37, "highest_NQR_line_MHz": 2.21}, "Zn2": {"Vzz_1e21_V_per_m2": 1.86, "asymmetry": 0.0, "isotope": "67Zn", "quadrupole_coupling_size_MHz": 5.47, "highest_NQR_line_MHz": 1.64}}}, "structure": {"cell": {"a": 4.883, "c": 25.958}, "sites": [["V", "6c", 0, 0, 0.1661], ["V", "6c", 0, 0, 0.3533], ["V", "6c", 0, 0, 0.4592], ["Zn", "3a", 0, 0, 0], ["Zn", "18h", 0.1643, 0.8357, 0.7445]], "relaxed_in": "r²SCAN", "starting_structure": "a guess, made by putting other elements into another crystal's structure, and relaxing or resizing it with learned potentials"}, "ground_state": {"method": "r²SCAN", "program": "dft", "energy_above_hull_meV_per_atom": 43, "magnetic_order": "antiferromagnetic"}, "notes_on_the_results": {"notes": ["By Löwdin's projections, V1's d orbitals hold 4.05 electrons, and dxy + dx²−y² − (dxz + dyz)/2 − dz² is −0.11, with z along the axis of Vzz; V2's d orbitals hold 4.11 electrons, and dxy + dx²−y² − (dxz + dyz)/2 − dz² is +0.14, with z along the axis of Vzz; V3's d orbitals hold 4.19 electrons, and dxy + dx²−y² − (dxz + dyz)/2 − dz² is −0.11, with z along the axis of Vzz. These counts move charge from anions to cations, so they compare only between sites with like neighbours, and to about 0.03 electron. A positive imbalance makes Vzz more positive, but uneven p orbitals, which aren't counted, often outweigh it.", "At Zn1 and Zn2, a coarser mesh of k-points may change the gradient by up to a quarter, or by 0.04 × 10²¹ V/m² where it is small."]}, "run_times": {"this_property": ["r²SCAN single point with electric field gradients, 2 runs (26 atoms, spin-polarised): 68 s (169 k-points) and 1.8 min (289 k-points) on 16 vCPUs (AMD EPYC).", "r²SCAN single point (26 atoms, 256 k-points, spin-polarised): 74 s on 16 vCPUs (AMD EPYC).", "Together these used 66 vCPU-minutes."]}}